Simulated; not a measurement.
{"formula": "Y10RhAl3", "space_group": "P6_3/mmc", "property": "phonon spectrum", "method": {"name": "harmonic phonons by finite displacements in r²SCAN", "program": "The DFT code for the forces and phonopy 4.13 for the interpolation, with our own scripts for the force constants and sums", "known_error": "In our tests on crystals that r²SCAN makes metals without moments, the entropy at 298 K was typically 2% from the measured one and at worst 13% too low (13 crystals), the highest optical frequency at Γ, without any longitudinal shift, typically 4% and at worst 14% (14), and the zone's boundary wasn't tested."}, "notes": ["The force constants are from frozen waves at 4 distinct wavevectors, on a superlattice that is at least 19 Å across. The softest waves were calculated again with more k-points.", "The electrons are smeared by 0.15 eV, which weakens any anomaly that comes from the Fermi surface.", "The sums over the modes are given whether or not the crystal survives to each temperature, and leave out anharmonicity, thermal expansion and the electrons' part.", "The k-points can move a metal's low modes far: in our tests a denser mesh raised one by half in one metal, and made a large imaginary one real in another.", "An instability that the Fermi surface causes between the calculated wavevectors could be missed, as could a weak one to a uniform strain.", "The Debye temperature is that of a Debye spectrum with the same mean frequency, and can lie far from the usual one, which rests on the sound waves."], "caution": "Some of these results are doubtful; see the notes after them.", "structure": {"cell": {"a": 9.647, "c": 9.589}, "sites": [["Y", "2a", 0, 0, 0], ["Y", "6h", 0.542, 0.084, 0.25], ["Y", "12k", 0.2072, 0.4144, 0.0599], ["Rh", "2c", "1/3", "2/3", 0.25], ["Al", "6h", 0.8867, 0.7734, 0.25]], "relaxed_in": "r²SCAN", "starting_structure": "a calculated one from the Materials Cloud three-dimensional crystals database, as copied in the data set Massive Atomic Diversity"}, "values": {"has_imaginary_modes": false, "highest_frequency_cm-1": 245, "optical_frequencies_at_gamma_cm-1": [50, 50, 55, 55, 68, 68, 75, 76, 76, 78, 80, 82, 82, 83, 84, 84, 85, 85, 90, 90, 90, 90, 96, 96, 107, 113, 113, 113, 115, 115, 117, 119, 119, 121, 125, 126, 126, 129, 129, 130, 133, 133, 134, 135, 135, 142, 144, 144, 144, 147, 150, 150, 151, 153, 153, 155, 155, 156, 156, 159, 159, 166, 167, 167, 167, 172, 175, 178, 184, 203, 210, 210, 216, 217, 217, 222, 222, 233, 233, 242, 244], "frequencies_at_zone_boundary_cm-1": {"M": [28, 33, 43, 46, 52, 58, 61, 65, 68, 70, 71, 72, 75, 75, 76, 79, 80, 81, 84, 85, 86, 86, 91, 92, 94, 95, 100, 101, 102, 103, 107, 110, 110, 118, 122, 122, 124, 124, 126, 126, 128, 129, 132, 132, 135, 136, 137, 139, 140, 142, 142, 144, 147, 148, 149, 150, 153, 153, 154, 156, 157, 159, 160, 160, 163, 165, 165, 167, 174, 177, 180, 184, 197, 212, 214, 214, 216, 216, 223, 227, 230, 232, 238, 244], "L": [37, 37, 42, 42, 61, 61, 65, 65, 66, 66, 70, 70, 77, 77, 80, 80, 85, 85, 86, 86, 89, 89, 90, 90, 95, 95, 102, 102, 104, 104, 106, 106, 113, 113, 118, 118, 119, 119, 125, 125, 127, 127, 127, 127, 133, 133, 139, 139, 142, 142, 147, 147, 149, 149, 152, 152, 153, 153, 155, 155, 155, 155, 162, 162, 163, 163, 166, 166, 177, 177, 181, 181, 205, 205, 214, 214, 216, 216, 229, 229, 229, 229, 239, 239], "A": [40, 40, 40, 40, 63, 63, 63, 63, 72, 72, 75, 75, 75, 75, 79, 79, 80, 80, 87, 87, 87, 87, 89, 89, 89, 89, 94, 94, 96, 96, 116, 116, 116, 116, 121, 121, 121, 121, 126, 126, 136, 136, 136, 136, 139, 139, 140, 140, 140, 140, 144, 144, 147, 147, 147, 147, 147, 147, 158, 158, 158, 158, 163, 163, 163, 163, 166, 166, 177, 177, 178, 178, 209, 209, 213, 213, 213, 213, 230, 230, 230, 230, 241, 241]}, "dispersion_cm-1": {"(ζ, 0, 0)": {"ζ = 0": [0, 0, 0, 50, 50, 55, 55, 68, 68, 75, 76, 76, 78, 80, 81, 82, 83, 84, 84, 85, 85, 90, 90, 90, 90, 96, 96, 107, 113, 113, 113, 115, 115, 117, 119, 119, 121, 125, 126, 126, 129, 129, 130, 133, 133, 134, 135, 135, 142, 144, 144, 144, 147, 151, 151, 151, 153, 153, 155, 155, 156, 156, 159, 159, 166, 167, 167, 167, 172, 175, 178, 184, 203, 210, 210, 216, 217, 217, 222, 222, 233, 233, 242, 244], "ζ = 1/4*": [19, 25, 39, 53, 53, 54, 58, 63, 68, 70, 71, 74, 74, 77, 78, 78, 79, 82, 83, 86, 86, 89, 92, 94, 94, 97, 100, 101, 104, 107, 108, 110, 117, 120, 121, 122, 123, 125, 126, 127, 129, 130, 131, 131, 134, 134, 136, 138, 139, 143, 145, 145, 147, 148, 149, 149, 153, 154, 155, 156, 157, 158, 159, 159, 164, 166, 166, 167, 173, 177, 178, 184, 200, 211, 212, 215, 216, 217, 223, 225, 232, 232, 241, 243], "ζ = 1/2": [28, 33, 43, 46, 52, 58, 61, 65, 68, 70, 71, 72, 75, 75, 76, 79, 80, 81, 84, 85, 86, 86, 91, 92, 94, 95, 100, 101, 102, 103, 107, 110, 110, 118, 122, 122, 124, 124, 126, 126, 128, 129, 132, 132, 135, 136, 137, 139, 140, 142, 142, 144, 147, 148, 149, 150, 153, 153, 154, 156, 157, 159, 160, 160, 163, 165, 165, 167, 174, 177, 180, 184, 197, 212, 214, 214, 216, 216, 223, 227, 230, 232, 238, 244]}, "(ζ, ζ, 0)": {"ζ = 0": [0, 0, 0, 50, 50, 55, 55, 68, 68, 75, 76, 76, 78, 80, 81, 82, 83, 84, 84, 85, 85, 90, 90, 90, 90, 96, 96, 107, 113, 113, 113, 115, 115, 117, 119, 119, 121, 125, 126, 126, 129, 129, 130, 133, 133, 134, 135, 135, 142, 144, 144, 144, 147, 151, 151, 151, 153, 153, 155, 155, 156, 156, 159, 159, 166, 167, 167, 167, 172, 175, 178, 184, 203, 210, 210, 216, 217, 217, 222, 222, 233, 233, 242, 244], "ζ = 1/3": [5, 44, 44, 52, 52, 61, 64, 64, 67, 69, 70, 70, 72, 74, 75, 75, 78, 81, 81, 88, 88, 88, 89, 92, 92, 98, 98, 99, 102, 108, 110, 110, 111, 111, 122, 124, 125, 125, 125, 125, 126, 127, 133, 133, 136, 136, 137, 137, 138, 140, 140, 146, 151, 151, 151, 152, 152, 153, 153, 154, 155, 155, 155, 160, 164, 166, 166, 167, 178, 178, 180, 180, 196, 213, 213, 215, 215, 215, 226, 226, 231, 231, 237, 245], "ζ = 1/2": [28, 33, 43, 46, 52, 58, 61, 65, 68, 70, 71, 72, 75, 75, 76, 79, 80, 81, 84, 85, 86, 86, 91, 92, 94, 95, 100, 101, 102, 103, 107, 110, 110, 118, 122, 122, 124, 124, 126, 126, 128, 129, 132, 132, 135, 136, 137, 139, 140, 142, 142, 144, 147, 148, 149, 150, 153, 153, 154, 156, 157, 159, 160, 160, 163, 165, 165, 167, 174, 177, 180, 184, 197, 212, 214, 214, 216, 216, 223, 227, 230, 232, 238, 244]}, "(0, 0, ζ)": {"ζ = 0": [0, 0, 0, 50, 50, 55, 55, 68, 68, 75, 76, 76, 78, 80, 81, 82, 83, 84, 84, 85, 85, 90, 90, 90, 90, 96, 96, 107, 113, 113, 113, 115, 115, 117, 119, 119, 121, 125, 126, 126, 129, 129, 130, 133, 133, 134, 135, 135, 142, 144, 144, 144, 147, 151, 151, 151, 153, 153, 155, 155, 156, 156, 159, 159, 166, 167, 167, 167, 172, 175, 178, 184, 203, 210, 210, 216, 217, 217, 222, 222, 233, 233, 242, 244], "ζ = 1/4*": [22, 22, 39, 48, 48, 57, 57, 69, 69, 76, 76, 76, 79, 79, 80, 81, 81, 82, 82, 83, 86, 87, 87, 93, 93, 93, 93, 99, 103, 109, 114, 114, 116, 116, 123, 123, 123, 123, 124, 126, 128, 128, 135, 135, 135, 138, 140, 140, 142, 143, 143, 143, 147, 147, 148, 149, 151, 151, 157, 157, 157, 157, 160, 160, 166, 166, 166, 166, 174, 176, 178, 182, 204, 211, 211, 214, 215, 215, 225, 225, 232, 232, 242, 243], "ζ = 1/2": [40, 40, 40, 40, 63, 63, 63, 63, 72, 72, 75, 75, 75, 75, 79, 79, 80, 80, 87, 87, 87, 87, 89, 89, 89, 89, 94, 94, 96, 96, 116, 116, 116, 116, 121, 121, 121, 121, 126, 126, 136, 136, 136, 136, 139, 139, 140, 140, 140, 140, 144, 144, 147, 147, 147, 147, 147, 147, 158, 158, 158, 158, 163, 163, 163, 163, 166, 166, 177, 177, 178, 178, 209, 209, 213, 213, 213, 213, 230, 230, 230, 230, 241, 241]}}, "density_of_states": {"bin_width_cm-1": 20, "percent_of_modes": [0, 2, 4, 13, 12, 10, 16, 17, 10, 2, 7, 6, 1]}, "mean_frequency_cm-1": 131, "mean_frequency_by_element_cm-1": {"Y": 116, "Rh": 111, "Al": 185}, "debye_temperature_of_the_mean_frequency_K": 251, "widest_gap_cm-1": 13, "branch_groups": [{"branches": 72, "range_cm-1": [0, 184], "kinetic_energy_percent": {"Y": 81, "Al": 10}}, {"branches": 12, "range_cm-1": [197, 245], "kinetic_energy_percent": {"Al": 88, "Y": 12}}], "zero_point_energy_meV_per_atom": 24.3, "vibrational_free_energy_meV_per_atom": {"50 K": 23, "100 K": 18, "200 K": -6, "298 K": -41, "600 K": -194, "1000 K": -456}, "vibrational_entropy_J_per_K_mol_atoms": {"50 K": 5.2, "100 K": 15.2, "200 K": 29.8, "298 K": 39.2, "600 K": 56.3, "1000 K": 69.0}, "isochoric_heat_capacity_J_per_K_mol_atoms": {"50 K": 9.9, "100 K": 18.5, "200 K": 23.0, "298 K": 24.0, "600 K": 24.7, "1000 K": 24.9}, "isochoric_specific_heat_at_298_K_J_per_g_K": 0.313, "mean_on_site_force_constant_N_per_m": {"Y": 80, "Rh": 86, "Al": 58}, "rms_displacement_along_one_axis_at_298_K_Å": null, "rms_displacement_along_one_axis_at_0_K_Å": null, "rms_displacement_by_axis_at_298_K_Å": null}, "ground_state": {"method": "r²SCAN", "program": "dft", "energy_above_hull_meV_per_atom": 2, "magnetic_order": "none"}, "notes_on_the_results": {"notes": ["No mode is imaginary at the wavevectors that were calculated. Between them the interpolation dips to 5i cm⁻¹ in a few modes, which is probably its own error. Calculated directly at K, where it gave 5i, the lowest mode is 5 cm⁻¹.", "The zone's boundary is listed only where a wave doubles the cell. The softest mode there has 88% of its kinetic energy on Y and 12% on Al, and moves the atoms mostly perpendicular to c.", "The displacements are unsettled and may be far off, and the sums at 50 to 200 K are less sure than the rest, since they rest on the longest waves, which the interpolation makes too soft.", "The dispersion's lines are in the reciprocal axes of the conventional cell, and run from Γ up to the wave that doubles the primitive cell. A point with * is interpolated, which is least sure for the lowest branches, and can make a real mode imaginary. Here the interpolation may well make the lowest modes too soft."]}, "run_times": {"this_property": ["r²SCAN single point, 70 runs: from 17 s (28 atoms, 162 k-points) to 11 min (56 atoms, 256 k-points) on 16 vCPUs (AMD EPYC), summing to 6.8 h.", "phonopy, phonon spectrum and thermal properties from given force constants (28 atoms): 2 s on 4 vCPUs (AMD EPYC).", "phonopy, phonon density of states from given force constants (28 atoms): 2 s on 4 vCPUs (AMD EPYC).", "phonopy, phonon dispersion from given force constants (28 atoms): 2 s on 4 vCPUs (AMD EPYC).", "Together these used 108 vCPU-hours."]}}